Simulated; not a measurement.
{"formula": "ScTi3Co4", "space_group": "P4/mmm", "property": "magnetic moments under pressure", "method": {"name": "r²SCAN, from cells of slightly less and more volume with the shape and atoms relaxed, at 0 K", "program": "dft", "known_error": "In our tests of r²SCAN on three strongly magnetic metals, the net moment's fall with pressure was within 12% of the measured one in two of them, but three times too small in YFe₂, and in 29 crystals whose d ln m/d ln V was 1 or more, another meta-GGA found no magnetic order in half, and typically differed by a factor of two in the rest."}, "notes": ["The remaining notes are on the crystal's structure and ground state.", "r²SCAN puts the magnetic metals Cr, Fe and Co too low in energy beside many of their compounds, so one that has been made can seem unstable, most of all where that element is among its competing phases.", "r²SCAN can give a metal moments that are too large, or that the real one lacks, and can choose the wrong order."], "structure": {"cell": {"a": 4.278, "c": 6.058}, "sites": [["Sc", "1a", 0, 0, 0], ["Ti", "1b", 0, 0, 0.5], ["Ti", "1c", 0.5, 0.5, 0], ["Ti", "1d", 0.5, 0.5, 0.5], ["Co", "4i", 0, 0.5, 0.261]], "relaxed_in": "r²SCAN", "starting_structure": "a calculated one from the Alexandria database"}, "values": {"log_moment_slope_with_log_volume": 1.78, "hydrostatic_bulk_modulus_GPa": 145}, "ground_state": {"method": "r²SCAN", "program": "dft", "energy_above_hull_meV_per_atom": 18, "magnetic_order": "ferromagnetic"}, "notes_on_the_results": {"notes": ["With 2% less and more volume (steps of 0.02 in ln V), and the shape and atoms relaxed, in the same magnetic order, the pressure changes by +3.03 and −2.78 GPa, which is a bulk modulus of 145 GPa. Each 1% of volume changes a by 0.33% and c by 0.35%.", "The integral of the spin density's size, which is 1.02 μB per atom, changes by −3.55% when squeezed and by +3.57% when stretched, so d ln m/d ln V is 1.78. The net moment changes by −0.001 and −0.001 μB per formula unit."]}, "run_times": {"this_property": ["r²SCAN relaxation in a fixed cell, 5 runs (8 atoms, 768 k-points, spin-polarised): from 11 s (1 step) to 14 s (2 steps) on 16 vCPUs (AMD EPYC), summing to 64 s."]}}